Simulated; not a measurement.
{"formula": "MnPSe3", "space_group": "R-3", "property": "relaxed structure and ground state", "method": {"name": "SCAN", "program": "VASP 6.6.1", "in_general": "The crystal is relaxed with density functional theory in VASP, a plane-wave PAW code, using SCAN, a meta-GGA functional, with spin. DFT starts from a learned potential's guess (PET-MAD or PET-OMat) where that lies near the starting structure, and from the starting structure too where the guess goes far. A few collinear magnetic orders are tried wherever a moment survives, and the relaxation keeps the starting symmetry unless such an order lowers it. All this is at 0 K, for perfectly ordered crystals, without zero-point energy, spin–orbit coupling, a Hubbard U or long-range dispersion forces. VASP gives the energies, forces and stresses, and our own optimiser moves the atoms and the cell, with the stress corrected for the finite cutoff."}, "values": {"volume_Å3_per_atom": 24.24, "density_g_per_cm3": 4.42, "formation_energy_eV_per_atom": -0.451, "band_gap_eV": 1.65, "least_direct_gap_eV": 1.7, "magnetic_order": "antiferromagnetic", "net_spin_moment_μB_per_formula_unit": 0.0, "largest_atomic_spin_moment_μB": 4.39}, "structure": {"cell": {"a": 6.369, "c": 20.696}, "sites": [["Mn", "6c", 0, 0, 0.1674], ["P", "6c", 0, 0, 0.4466], ["Se", "18f", 0.0005, 0.3358, 0.2485]], "relaxed_in": "SCAN", "starting_structure": "a calculated one from the Materials Project", "before_relaxation": {"space_group": "R-3", "cell": {"a": 6.4, "c": 20.716}, "sites": [["Mn", "6c", 0, 0, 0.1676], ["P", "6c", 0, 0, 0.4464], ["Se", "18f", 0.0017, 0.3378, 0.2488]]}}, "notes_on_the_results": {"notes": ["Relaxed MnPSe₃: space group R-3, 10 atoms in the primitive cell, 24.24 Å³ per atom, 4.42 g/cm³", "Neighbours: Mn has 6 Se at 2.72 Å [MnSe₆ octahedron, angles 85 to 95°]. P has 3 Se at 2.19 Å and 1 P at 2.21 Å. Se has 1 P at 2.19 Å and 2 Mn at 2.72 Å. The shortest Mn–Mn distance is 3.68 Å.", "The strongest bonds, judged by their lengths, form layers, and the shortest contact between those is Se–Se at 4.10 Å.", "Formation energy: −0.451 eV per atom, from antiferromagnetic δ-Mn (space group Im-3m, not its usual form), black P (space group Cmce; measured enthalpies usually start from red P or else from white P, which lies higher) and trigonal Se (space group P3_121).", "Magnetism: antiferromagnetic, with no net moment. Spins are opposed in all of the Mn–Mn pairs at 3.68 Å. The spins form alternating (101) layers, 1.8 to 3.5 Å apart. The moments within atomic spheres, whose radii are about 0.4 of each atom's shortest bond and so grow with it, are Mn ±4.39 μB.", "This is the lowest state found from eight collinear starts. On the structure relaxed from parallel spins, rougher runs with fewer k-points give the states these energies in meV per Mn, by the share of Mn–Mn pairs that are opposed: this order (all at 3.69 Å and all at 6.94 Å), −45; all at 3.69 Å and none at 6.94 Å, −45; 1/3 at 3.69 Å and all at 6.94 Å, −30; 1/3 at 3.69 Å and none at 6.94 Å, −29; parallel, 0. With each relaxed and with the full k-points, this state lies 46 meV per Mn below parallel spins. The list leaves out further states, from −23 up.", "Band gap (SCAN): 1.65 eV, indirect, from a point near k = (0.31, −0.16, 0.39) to a point near k = (0.33, 0.33, 0.12). The least direct gap is 1.70 eV, at a point near k = (0.65, −0.32, 0.59). Here k is in the reciprocal axes of the conventional cell."]}, "run_times": {"this_calculation": ["VASP, SCAN single point, 4 runs (10 atoms, spin-polarised, light settings): from 4.5 min to 6.1 min (both of those: 50 k-points) on 4 vCPUs (AMD EPYC), summing to 21 min.", "VASP, SCAN single point, 7 runs (spin-polarised): from 4.8 min (20 atoms, 25 k-points, light settings) to 12 min (20 atoms, 32 k-points, light settings) on 16 vCPUs, summing to 58 min.", "The learned potential PET-OMat, finite-difference Hessian to precondition DFT's relaxation, 4 runs (10 atoms): 9 to 14 s each on 4 vCPUs (AMD EPYC), summing to 46 s.", "VASP, SCAN relaxation, 4 runs (10 atoms, spin-polarised): from 12 min (25 k-points, 5 steps) to 38 min (50 k-points, 6 steps) on 16 vCPUs, summing to 80 min.", "VASP, SCAN single point with band energies (10 atoms, 98 k-points, bands at 158 k-points, spin-polarised): 16 min on 16 vCPUs (Intel Xeon).", "Together these used 43 vCPU-hours."]}}